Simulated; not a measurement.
{"formula": "CrRu4Ga3", "space_group": "I4/mmm", "property": "Mössbauer parameters", "of": {"nucleus": "99Ru"}, "method": {"name": "r²SCAN", "program": "dft", "known_error": "In our tests its isomer shifts missed 11 measured ones by 0.06 mm/s on average, of a range of 1.9."}, "notes": ["The parameters are for atoms at rest. Velocities are for the γ ray of 89.4 keV. The coupling is eQVzz, for the excited level's tabulated quadrupole moment Q of +231 mb (Stone, IAEA, INDC(NDS)-0833, 2021).", "The hyperfine field rests on the calculated magnetic order, leaves out its orbital and dipolar parts, which can be as large, and isn't given as a value. In our tests on two oxides, with parallel spins, it was 0.9 and 2.9 times the measured one.", "The isomer shift is against Ru metal, from the density at the nucleus by a straight line that is fitted to the measured shifts of 11 sites. Four of those are complex ions, which we calculated in salts of our own choice. We haven't compared this nucleus's calculated couplings with measured ones.", "The gradients are those of the magnetic state, whose order, uneven filling of the orbitals or slight distortion can give a site a gradient or an asymmetry that the structure's symmetry forbids.", "The remaining notes are on the crystal's structure and ground state.", "r²SCAN puts the magnetic metals Cr, Fe and Co too low in energy beside many of their compounds, so one that has been made can seem unstable, most of all where that element is among its competing phases.", "r²SCAN can give a metal moments that are too large, or that the real one lacks, and can choose the wrong order."], "values": {"sites": {"Ru": {"isomer_shift_mm_per_s": -0.46, "quadrupole_coupling_mm_per_s": -0.07, "Vzz_1e21_V_per_m2": -0.88, "asymmetry": 0.01, "Vzz_axis": "at right angles to c", "contact_hyperfine_field_T": null}}}, "structure": {"cell": {"a": 4.243, "c": 11.956}, "sites": [["Cr", "2a", 0, 0, 0], ["Ru", "8g", 0, 0.5, 0.1268], ["Ga", "2b", 0, 0, 0.5], ["Ga", "4e", 0, 0, 0.249]], "relaxed_in": "r²SCAN", "starting_structure": "a calculated one from the Alexandria database"}, "ground_state": {"method": "r²SCAN", "program": "dft", "energy_above_hull_meV_per_atom": 2, "magnetic_order": "ferromagnetic"}, "notes_on_the_results": {"notes": ["At Ru the calculation gives a contact hyperfine field of +2.8 T, counted as positive along the crystal's net spin moment.", "By Löwdin's projections, Ru's d orbitals hold 7.47 electrons, and dxy + dx²−y² − (dxz + dyz)/2 − dz² is 0.00, with z along the axis of Vzz. These counts move charge from anions to cations, so they compare only between sites with like neighbours, and to about 0.03 electron. A positive imbalance makes Vzz more positive, but uneven p orbitals, which aren't counted, often outweigh it."]}, "run_times": {"this_property": ["r²SCAN single point with electric field gradients, 2 runs (8 atoms, spin-polarised): 34 s (1,728 k-points) and 79 s (4,000 k-points) on 16 vCPUs (AMD EPYC).", "r²SCAN single point (8 atoms, 1,024 k-points, spin-polarised): 88 s on 4 vCPUs (AMD EPYC).", "Together these used 36 vCPU-minutes."]}}